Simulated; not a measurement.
{"formula": "Sr2MnTaO6", "space_group": "C2/m", "property": "relaxed structure and formation energy", "method": {"name": "r²SCAN+U (U = 1.7 eV on Mn)", "program": "dft", "known_error": "On oxides and halides with a U in our tests, it missed measured formation enthalpies by 0.03 eV per atom and volumes by 1% on average. Its competing phases and elements may have used one too. Put on one zero, their energies agreed within 0.13 meV per atom in nine of ten, but about one magnetic run in fifty ended in another state."}, "notes": ["A learned potential took the relaxation's first steps, and DFT finished it. No distortion of lower symmetry was looked for, except any that an order of spins or orbitals brings, so the crystal may be unstable against one.", "The values with spin–orbit coupling rest on a further run, with no atom moved and the spins started along c. All the others leave it out.", "The hull is built from a list of measured and predicted phases of these elements, in the same method. Most of those were relaxed by a learned potential and then loosely by DFT, which in a few left the potential's cell as it was.", "The energies of the metals with a U, and of O₂, F₂ and Cl₂, each have a shift that is fitted to measured formation enthalpies.", "A label such as Sr1 counts that element's sites, in the structure's order.", "The formation energy is relative to fcc Sr (ferromagnetic in r²SCAN, unlike the real metal; the moments lower that metal by about 8 meV per Sr atom), Mn's fitted energy, bcc Ta and O₂'s fitted energy.", "Its gap is called direct or indirect in the zone of the magnetic cell, which is twice as large as the crystal's primitive cell and folds its bands.", "In our tests on oxides, the gap in r²SCAN with a U missed measured ones by 0.5 eV on average, and was about as often too wide as too narrow.", "r²SCAN+U can choose the wrong magnetic order, or give one to a crystal that really has none."], "caution": "Some of these results are doubtful; see the notes after them.", "values": {"formation_energy_eV_per_atom": -3.092, "energy_above_hull_meV_per_atom": 0, "band_gap_eV": 1.08, "gap_is_direct": true, "least_direct_gap_eV": 1.08, "density_g_per_cm3": 6.73, "volume_Å3_per_atom": 12.52, "magnetic_order": "antiferromagnetic", "kind_of_order_is_decided_in_this_method": true, "net_moment_μB_per_formula_unit": 0.0, "formation_energy_with_spin_orbit_eV_per_atom": -3.091, "band_gap_with_spin_orbit_eV": 1.08, "dimensions_of_bonding": 3, "is_polar": false, "nearest_neighbours_Å": {"Mn–O": 1.91, "Ta–O": 1.92, "Sr–O": 2.52}, "neighbours": {"Sr1": "11 O at 2.61 to 3.02 Å [1 more O at 3.28 Å]", "Sr2": "12 O at 2.52 to 3.07 Å [SrO₁₂ cuboctahedron]", "Mn1": "6 O (4 at 1.94 and 2 at 2.17 Å) [MnO₆ octahedron, uneven bonds]", "Mn2": "6 O (2 at 1.91 and 4 at 2.08 Å) [MnO₆ octahedron]", "Ta": "6 O at 1.92 to 2.05 Å [TaO₆ octahedron, angles 87 to 93°]", "O1": "1 Ta at 1.92 Å, 1 Mn at 2.17 Å (Ta–O–Mn 172°) and 4 Sr (1 at 2.61, 2 at 2.81 and 1 at 2.86 Å)", "O2": "1 Mn at 1.91 Å, 1 Ta at 2.05 Å (Mn–O–Ta 158°) and 3 Sr (1 at 2.52 and 2 at 2.81 Å)", "O3": "1 Mn at 1.94 Å, 1 Ta at 2.02 Å (Mn–O–Ta 173°) and 4 Sr at 2.71 to 2.91 Å", "O4": "1 Ta at 1.94 Å, 1 Mn at 2.08 Å (Ta–O–Mn 164°) and 4 Sr (2 at 2.63, 1 at 3.02 and 1 at 3.07 Å)"}, "shortest_distances_of_other_pairs_Å": {"Sr–Mn": 3.37, "Sr–Ta": 3.39, "Sr–Sr": 3.83, "Mn–Ta": 3.88}, "lowest_mixture_of_other_formulas": [{"formula": "Sr3Mn2TaO9", "space_group": "P-3m1", "share_of_atoms": 0.5, "formation_energy_eV_per_atom": -2.912, "structure_is_from": "Alexandria"}, {"formula": "Sr3MnTa2O9", "space_group": "P-3m1", "share_of_atoms": 0.5, "formation_energy_eV_per_atom": -3.227, "structure_is_by_analogy": true}], "energy_above_that_mixture_meV_per_atom": -23}, "structure": {"cell": {"a": 9.771, "b": 5.587, "c": 9.737, "beta": 109.57}, "sites": [["Sr", "4i", 0.1171, 0, 0.3703], ["Sr", "4i", 0.3656, 0, 0.1171], ["Mn", "2a", 0, 0, 0], ["Mn", "2d", 0, 0.5, 0.5], ["Ta", "4i", 0.2579, 0, 0.7452], ["O", "4i", 0.124, 0, 0.8518], ["O", "4i", 0.4175, 0, 0.6521], ["O", "8j", 0.1255, 0.2456, 0.1173], ["O", "8j", 0.1509, 0.2442, 0.6101]], "relaxed_in": "r²SCAN+U (U = 1.7 eV on Mn)", "before_relaxation": {"source": "a calculated one from the Materials Project", "space_group": "C2/m", "cell": {"a": 9.917, "b": 5.661, "c": 9.86, "beta": 109.82}, "sites": [["Sr", "4i", 0.1231, 0, 0.3748], ["Sr", "4i", 0.3727, 0, 0.1257], ["Mn", "2a", 0, 0, 0], ["Mn", "2d", 0, 0.5, 0.5], ["Ta", "4i", 0.2589, 0, 0.7499], ["O", "4i", 0.1498, 0, 0.8792], ["O", "4i", 0.3963, 0, 0.6324], ["O", "8j", 0.1113, 0.2457, 0.1293], ["O", "8j", 0.1407, 0.2439, 0.6231]]}}, "notes_on_the_results": {"notes": ["Through its 11 O, Sr1 shares faces with 4 Sr, 3 Mn and 3 Ta, edges with 2 Sr, 1 Mn and 1 Ta, and corners with 11 Sr. Through its 12 O, Sr2 shares faces with 6 Sr, 4 Mn and 4 Ta, and corners with 11 Sr. Through its 6 O, Mn1 shares faces with 8 Sr, and corners with 6 Ta. Through its 6 O, Mn2 shares faces with 6 Sr, edges with 2 Sr, and corners with 6 Ta. Through its 6 O, Ta shares faces with 7 Sr, an edge with 1 Sr, and corners with 6 Mn.", "Another structure of this formula, one from OQMD in space group P2_1/c, lies 1 meV per atom below the crystal, which counts as a tie, and has nearly the same volume.", "Occupations of the d shells' natural orbitals, out of 1 for each spin, with U = 1.7 eV on Mn: Mn1, majority 0.99 × 3, 0.98, 0.44 and minority 0.24, 0.15, 0.10, 0.08, 0.07; Mn2, majority 0.99 × 3, 0.98, 0.44 and minority 0.23, 0.15, 0.09, 0.08, 0.06.", "The electrons with a U may settle in several states, and this is the lowest that a search found in this cell."]}, "run_times": {"relaxation_and_ground_state": ["r²SCAN+U single point, 4 runs (20 atoms, 32 k-points, spin-polarised): from 19 s (light settings) to 26 s on 4 vCPUs (AMD EPYC), summing to 87 s.", "r²SCAN+U single point, 11 runs (spin-polarised): from 11 s (40 atoms, 12 k-points, light settings) to 91 s (40 atoms, 96 k-points) on 16 vCPUs (AMD EPYC), summing to 4.6 min.", "r²SCAN+U search for the lowest filling of the orbitals (20 atoms, 15 k-points, spin-polarised, light settings): 19 s on 4 vCPUs (AMD EPYC).", "r²SCAN+U search for the lowest filling of the orbitals (40 atoms, 8 k-points, spin-polarised, light settings): 17 s on 16 vCPUs (AMD EPYC).", "r²SCAN+U relaxation (20 atoms, 32 k-points, spin-polarised, 10 steps): 22 s on 16 vCPUs (AMD EPYC).", "r²SCAN+U single point with band energies, 4 runs (40 atoms, spin-polarised): from 21 s (12 k-points, bands at 15 k-points) to 2.5 min (96 k-points, bands at 108 k-points) on 16 vCPUs (AMD EPYC), summing to 5.6 min.", "r²SCAN+U+SOC single point with band energies (40 atoms, 12 k-points, bands at 15 k-points): 6.3 min on 16 vCPUs (AMD EPYC).", "Together these used 4.7 vCPU-hours."]}}